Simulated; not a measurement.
{"series": "a molecule that passivates one dangling bond and frees an H atom (at H162, a dangling bond on Si, backed by three C) in a stack of SiO₂ on 4H-SiC(1-100), by the molecule", "what_changes": "the molecule", "about": "These values are gathered from the members' own records, and the series may have further members that aren't given here. A pair of members is compared in the methods that have both. The methods disagree on it if two put it in opposite orders, each by more than any stated margin, and it's otherwise too close to tell if one is within that margin. Signs are counted likewise. A percentage is null where the mean size is within the margin. Agreement between methods doesn't show that they're right.", "quantities": [{"quantity": "the barrier from the start, in eV", "methods_and_checks": ["Plane-wave PAW DFT, with waves that fade out about a cutoff of 510 eV and end at 561, the one k-point (¼, ¼, ¼) and 0.01 eV of Gaussian smearing. A learned potential proposed each route, and r²SCAN and HSE06 each relaxed its ends and its elastic band, unless a member's note says otherwise. The other hybrids are single points on HSE06's path, and the other functionals on r²SCAN's. Each member has its own lowest route, so the partner atoms can differ, as well as what the series changes. A route has a start and an end. Each is this route's own local minimum, with the reactants or the products side by side, and their lowest form can lie well under it. A site alone was relaxed once from the clean stack's structure, with no search for lower forms. Against 10 measured activation energies of H₂'s reaction with dangling bonds and of the H's loss, with zero-point terms, HSE06 was 0.35 eV off on average (16% of their size). That missed our marks, but beat predicting no change between like cases. The others' mean misses were: HISS 0.36 eV (17%), r²SCAN 0.39 eV (18%). At the Si and Ge of a channel, its barriers counted from H₂ in the gas were on average 0.33 eV too low (21%), and its energies to free an H atom 0.48 eV too high (18%). Some of the measured barriers count from H₂ dissolved in the oxide, which could move that first error by 0.1 eV (6%) either way. Those are all in Si, SiGe, SiC or SiO₂, and no other material's, passivant's or step's energy was checked."], "members": [{"member": "HF", "note": "In HSE06 and r²SCAN the H that is given off ends bonded to O246, and not as a free atom. In HSE06 and r²SCAN the top still has the start's bonds unstretched. They change between other images, where a top of their own wasn't climbed, and could be higher. In r²SCAN another route's end, with the products placed otherwise, lies 0.24 eV under this one's, so the barrier from there is that much higher.", "HSE06": 0.87, "HISS": 0.99, "LC-ωPBE": 1.07, "r²SCAN": 0.85, "r²SCAN+rVV10": 0.84, "RPBE": 0.9}, {"member": "H₂", "note": "In HSE06 and r²SCAN the end reacted as it relaxed, so it was relaxed again with H266–H267 held apart, at about a learned potential's distance. It is no minimum, and energies that count from it depend on that distance. In HSE06 and r²SCAN the program warned that the band's barrier is doubtful. In HSE06 and r²SCAN no point of the path is higher than its end, which stands for the top.", "HSE06": 0.96, "HISS": 0.91, "LC-ωPBE": 0.89, "r²SCAN": 0.91, "r²SCAN+rVV10": 0.89, "RPBE": 1.17}, {"member": "H₂O", "note": "In r²SCAN another route's end, with the products placed otherwise, lies 0.18 eV under this one's, so the barrier from there is that much higher.", "HSE06": 1.25, "HISS": 1.41, "LC-ωPBE": 1.45, "r²SCAN": 1.07, "r²SCAN+rVV10": 1.03, "RPBE": 1.25}], "agreement": {"margin": 0.05, "all methods": {"on_each_member's_sign": {"agree": 3, "disagree": 0}, "on_each_pair's_order": {"agree": 2, "disagree": 1}}, "HISS against HSE06": {"on_each_member's_sign": {"agree": 3, "disagree": 0}, "on_each_pair's_order": {"agree": 2, "disagree": 1}, "mean_difference": 0.0767, "mean_absolute_difference_as_percent_of_the_mean_size": 10.7, "mean_absolute_difference_in_changes_between_members_as_percent_of_their_mean_size": 55.3}, "LC-ωPBE against HSE06": {"on_each_member's_sign": {"agree": 3, "disagree": 0}, "on_each_pair's_order": {"agree": 2, "disagree": 1}, "mean_difference": 0.11, "mean_absolute_difference_as_percent_of_the_mean_size": 15.3, "mean_absolute_difference_in_changes_between_members_as_percent_of_their_mean_size": 71.1}, "r²SCAN against HSE06": {"on_each_member's_sign": {"agree": 3, "disagree": 0}, "on_each_pair's_order": {"agree": 3, "disagree": 0}, "mean_difference": -0.0833, "mean_absolute_difference_as_percent_of_the_mean_size": 8.1, "mean_absolute_difference_in_changes_between_members_as_percent_of_their_mean_size": 42.1}, "r²SCAN+rVV10 against HSE06": {"on_each_member's_sign": {"agree": 3, "disagree": 0}, "on_each_pair's_order": {"agree": 2, "disagree": 0, "too_close_to_tell": 1}, "mean_difference": -0.107, "mean_absolute_difference_as_percent_of_the_mean_size": 10.4, "mean_absolute_difference_in_changes_between_members_as_percent_of_their_mean_size": 50.0}, "RPBE against HSE06": {"on_each_member's_sign": {"agree": 3, "disagree": 0}, "on_each_pair's_order": {"agree": 3, "disagree": 0}, "mean_difference": 0.08, "mean_absolute_difference_as_percent_of_the_mean_size": 7.8, "mean_absolute_difference_in_changes_between_members_as_percent_of_their_mean_size": 55.3}}}, {"quantity": "the reverse barrier, in eV", "methods_and_checks": ["Plane-wave PAW DFT, with waves that fade out about a cutoff of 510 eV and end at 561, the one k-point (¼, ¼, ¼) and 0.01 eV of Gaussian smearing. A learned potential proposed each route, and r²SCAN and HSE06 each relaxed its ends and its elastic band, unless a member's note says otherwise. The other hybrids are single points on HSE06's path, and the other functionals on r²SCAN's. Each member has its own lowest route, so the partner atoms can differ, as well as what the series changes. A route has a start and an end. Each is this route's own local minimum, with the reactants or the products side by side, and their lowest form can lie well under it. A site alone was relaxed once from the clean stack's structure, with no search for lower forms. Against 10 measured activation energies of H₂'s reaction with dangling bonds and of the H's loss, with zero-point terms, HSE06 was 0.35 eV off on average (16% of their size). That missed our marks, but beat predicting no change between like cases. The others' mean misses were: HISS 0.36 eV (17%), r²SCAN 0.39 eV (18%). At the Si and Ge of a channel, its barriers counted from H₂ in the gas were on average 0.33 eV too low (21%), and its energies to free an H atom 0.48 eV too high (18%). Some of the measured barriers count from H₂ dissolved in the oxide, which could move that first error by 0.1 eV (6%) either way. Those are all in Si, SiGe, SiC or SiO₂, and no other material's, passivant's or step's energy was checked."], "members": [{"member": "HF", "note": "In HSE06 and r²SCAN the H that is given off ends bonded to O246, and not as a free atom. In HSE06 and r²SCAN the top still has the start's bonds unstretched. They change between other images, where a top of their own wasn't climbed, and could be higher. In r²SCAN another route's end, with the products placed otherwise, lies 0.24 eV under this one's, so the barrier from there is that much higher.", "HSE06": 0.81, "HISS": 0.86, "LC-ωPBE": 0.82, "r²SCAN": 0.85, "r²SCAN+rVV10": 0.85, "RPBE": 0.75}, {"member": "H₂", "note": "In HSE06 and r²SCAN the end reacted as it relaxed, so it was relaxed again with H266–H267 held apart, at about a learned potential's distance. It is no minimum, and energies that count from it depend on that distance. In HSE06 and r²SCAN the program warned that the band's barrier is doubtful. In HSE06 and r²SCAN no point of the path is higher than its end, which stands for the top.", "HSE06": 0.0, "HISS": 0.0, "LC-ωPBE": 0.0, "r²SCAN": 0.0, "r²SCAN+rVV10": 0.0, "RPBE": 0.0}, {"member": "H₂O", "note": "In r²SCAN another route's end, with the products placed otherwise, lies 0.18 eV under this one's, so the barrier from there is that much higher.", "HSE06": 0.65, "HISS": 0.88, "LC-ωPBE": 1.0, "r²SCAN": 0.64, "r²SCAN+rVV10": 0.63, "RPBE": 0.38}], "agreement": {"margin": 0.05, "all methods": {"on_each_member's_sign": {"agree": 2, "disagree": 0, "too_close_to_tell": 1}, "on_each_pair's_order": {"agree": 2, "disagree": 1}}, "HISS against HSE06": {"on_each_member's_sign": {"agree": 2, "disagree": 0, "too_close_to_tell": 1}, "on_each_pair's_order": {"agree": 2, "disagree": 0, "too_close_to_tell": 1}, "mean_difference": 0.0933, "mean_absolute_difference_as_percent_of_the_mean_size": 19.2, "mean_absolute_difference_in_changes_between_members_as_percent_of_their_mean_size": 28.4}, "LC-ωPBE against HSE06": {"on_each_member's_sign": {"agree": 2, "disagree": 0, "too_close_to_tell": 1}, "on_each_pair's_order": {"agree": 2, "disagree": 1}, "mean_difference": 0.12, "mean_absolute_difference_as_percent_of_the_mean_size": 24.7, "mean_absolute_difference_in_changes_between_members_as_percent_of_their_mean_size": 43.2}, "r²SCAN against HSE06": {"on_each_member's_sign": {"agree": 2, "disagree": 0, "too_close_to_tell": 1}, "on_each_pair's_order": {"agree": 3, "disagree": 0}, "mean_difference": 0.01, "mean_absolute_difference_as_percent_of_the_mean_size": 3.4, "mean_absolute_difference_in_changes_between_members_as_percent_of_their_mean_size": 6.2}, "r²SCAN+rVV10 against HSE06": {"on_each_member's_sign": {"agree": 2, "disagree": 0, "too_close_to_tell": 1}, "on_each_pair's_order": {"agree": 3, "disagree": 0}, "mean_difference": 0.00667, "mean_absolute_difference_as_percent_of_the_mean_size": 4.1, "mean_absolute_difference_in_changes_between_members_as_percent_of_their_mean_size": 7.4}, "RPBE against HSE06": {"on_each_member's_sign": {"agree": 2, "disagree": 0, "too_close_to_tell": 1}, "on_each_pair's_order": {"agree": 3, "disagree": 0}, "mean_difference": -0.11, "mean_absolute_difference_as_percent_of_the_mean_size": 22.6, "mean_absolute_difference_in_changes_between_members_as_percent_of_their_mean_size": 33.3}}}, {"quantity": "the reaction energy, in eV", "methods_and_checks": ["Plane-wave PAW DFT, with waves that fade out about a cutoff of 510 eV and end at 561, the one k-point (¼, ¼, ¼) and 0.01 eV of Gaussian smearing. A learned potential proposed each route, and r²SCAN and HSE06 each relaxed its ends and its elastic band, unless a member's note says otherwise. The other hybrids are single points on HSE06's path, and the other functionals on r²SCAN's. Each member has its own lowest route, so the partner atoms can differ, as well as what the series changes. A route has a start and an end. Each is this route's own local minimum, with the reactants or the products side by side, and their lowest form can lie well under it. A site alone was relaxed once from the clean stack's structure, with no search for lower forms. Against 10 measured activation energies of H₂'s reaction with dangling bonds and of the H's loss, with zero-point terms, HSE06 was 0.35 eV off on average (16% of their size). That missed our marks, but beat predicting no change between like cases. The others' mean misses were: HISS 0.36 eV (17%), r²SCAN 0.39 eV (18%). At the Si and Ge of a channel, its barriers counted from H₂ in the gas were on average 0.33 eV too low (21%), and its energies to free an H atom 0.48 eV too high (18%). Some of the measured barriers count from H₂ dissolved in the oxide, which could move that first error by 0.1 eV (6%) either way. Those are all in Si, SiGe, SiC or SiO₂, and no other material's, passivant's or step's energy was checked."], "members": [{"member": "HF", "note": "In HSE06 and r²SCAN the H that is given off ends bonded to O246, and not as a free atom. In HSE06 and r²SCAN the top still has the start's bonds unstretched. They change between other images, where a top of their own wasn't climbed, and could be higher. In r²SCAN another route's end, with the products placed otherwise, lies 0.24 eV under this one's, so the barrier from there is that much higher.", "HSE06": 0.07, "HISS": 0.13, "LC-ωPBE": 0.25, "r²SCAN": 0.0, "r²SCAN+rVV10": -0.02, "RPBE": 0.15}, {"member": "H₂", "note": "In HSE06 and r²SCAN the end reacted as it relaxed, so it was relaxed again with H266–H267 held apart, at about a learned potential's distance. It is no minimum, and energies that count from it depend on that distance. In HSE06 and r²SCAN the program warned that the band's barrier is doubtful. In HSE06 and r²SCAN no point of the path is higher than its end, which stands for the top.", "HSE06": 0.96, "HISS": 0.91, "LC-ωPBE": 0.89, "r²SCAN": 0.91, "r²SCAN+rVV10": 0.89, "RPBE": 1.17}, {"member": "H₂O", "note": "In r²SCAN another route's end, with the products placed otherwise, lies 0.18 eV under this one's, so the barrier from there is that much higher.", "HSE06": 0.6, "HISS": 0.52, "LC-ωPBE": 0.44, "r²SCAN": 0.43, "r²SCAN+rVV10": 0.4, "RPBE": 0.87}], "agreement": {"margin": 0.05, "all methods": {"on_each_member's_sign": {"agree": 2, "disagree": 0, "too_close_to_tell": 1}, "on_each_pair's_order": {"agree": 3, "disagree": 0}}, "HISS against HSE06": {"on_each_member's_sign": {"agree": 3, "disagree": 0}, "on_each_pair's_order": {"agree": 3, "disagree": 0}, "mean_difference": -0.0233, "mean_absolute_difference_as_percent_of_the_mean_size": 11.7, "mean_absolute_difference_in_changes_between_members_as_percent_of_their_mean_size": 15.7}, "LC-ωPBE against HSE06": {"on_each_member's_sign": {"agree": 3, "disagree": 0}, "on_each_pair's_order": {"agree": 3, "disagree": 0}, "mean_difference": -0.0167, "mean_absolute_difference_as_percent_of_the_mean_size": 25.2, "mean_absolute_difference_in_changes_between_members_as_percent_of_their_mean_size": 38.2}, "r²SCAN against HSE06": {"on_each_member's_sign": {"agree": 2, "disagree": 0, "too_close_to_tell": 1}, "on_each_pair's_order": {"agree": 3, "disagree": 0}, "mean_difference": -0.0967, "mean_absolute_difference_as_percent_of_the_mean_size": 17.8, "mean_absolute_difference_in_changes_between_members_as_percent_of_their_mean_size": 13.5}, "r²SCAN+rVV10 against HSE06": {"on_each_member's_sign": {"agree": 2, "disagree": 0, "too_close_to_tell": 1}, "on_each_pair's_order": {"agree": 3, "disagree": 0}, "mean_difference": -0.12, "mean_absolute_difference_as_percent_of_the_mean_size": 22.1, "mean_absolute_difference_in_changes_between_members_as_percent_of_their_mean_size": 14.6}, "RPBE against HSE06": {"on_each_member's_sign": {"agree": 3, "disagree": 0}, "on_each_pair's_order": {"agree": 3, "disagree": 0}, "mean_difference": 0.187, "mean_absolute_difference_as_percent_of_the_mean_size": 34.4, "mean_absolute_difference_in_changes_between_members_as_percent_of_their_mean_size": 21.3}}}, {"quantity": "the top's height over the separated reactants, with the site neutral, any molecule in the gas and any carrier at the band edge of 4H-SiC, in eV", "methods_and_checks": ["Plane-wave PAW DFT, with waves that fade out about a cutoff of 510 eV and end at 561, the one k-point (¼, ¼, ¼) and 0.01 eV of Gaussian smearing. A learned potential proposed each route, and r²SCAN and HSE06 each relaxed its ends and its elastic band, unless a member's note says otherwise. The other hybrids are single points on HSE06's path, and the other functionals on r²SCAN's. Each member has its own lowest route, so the partner atoms can differ, as well as what the series changes. A route has a start and an end. Each is this route's own local minimum, with the reactants or the products side by side, and their lowest form can lie well under it. A site alone was relaxed once from the clean stack's structure, with no search for lower forms. Against 10 measured activation energies of H₂'s reaction with dangling bonds and of the H's loss, with zero-point terms, HSE06 was 0.35 eV off on average (16% of their size). That missed our marks, but beat predicting no change between like cases. The others' mean misses were: HISS 0.36 eV (17%), r²SCAN 0.39 eV (18%). At the Si and Ge of a channel, its barriers counted from H₂ in the gas were on average 0.33 eV too low (21%), and its energies to free an H atom 0.48 eV too high (18%). Some of the measured barriers count from H₂ dissolved in the oxide, which could move that first error by 0.1 eV (6%) either way. Those are all in Si, SiGe, SiC or SiO₂, and no other material's, passivant's or step's energy was checked."], "members": [{"member": "HF", "note": "In HSE06 and r²SCAN the H that is given off ends bonded to O246, and not as a free atom. In HSE06 and r²SCAN the top still has the start's bonds unstretched. They change between other images, where a top of their own wasn't climbed, and could be higher. In r²SCAN another route's end, with the products placed otherwise, lies 0.24 eV under this one's, so the barrier from there is that much higher.", "HSE06": 0.6, "HISS": 0.69, "LC-ωPBE": 0.82, "r²SCAN": 0.44, "r²SCAN+rVV10": 0.28, "RPBE": 0.8}, {"member": "H₂", "note": "In HSE06 and r²SCAN the end reacted as it relaxed, so it was relaxed again with H266–H267 held apart, at about a learned potential's distance. It is no minimum, and energies that count from it depend on that distance. In HSE06 and r²SCAN the program warned that the band's barrier is doubtful. In HSE06 and r²SCAN no point of the path is higher than its end, which stands for the top.", "HSE06": 0.99, "HISS": 0.93, "LC-ωPBE": 0.94, "r²SCAN": 0.89, "r²SCAN+rVV10": 0.77, "RPBE": 1.32}, {"member": "H₂O", "note": "In r²SCAN another route's end, with the products placed otherwise, lies 0.18 eV under this one's, so the barrier from there is that much higher.", "HSE06": 1.05, "HISS": 1.18, "LC-ωPBE": 1.28, "r²SCAN": 0.69, "r²SCAN+rVV10": 0.44, "RPBE": 1.31}], "agreement": {"margin": 0.05, "all methods": {"on_each_member's_sign": {"agree": 3, "disagree": 0}, "on_each_pair's_order": {"agree": 2, "disagree": 1}}, "HISS against HSE06": {"on_each_member's_sign": {"agree": 3, "disagree": 0}, "on_each_pair's_order": {"agree": 3, "disagree": 0}, "mean_difference": 0.0533, "mean_absolute_difference_as_percent_of_the_mean_size": 10.6, "mean_absolute_difference_in_changes_between_members_as_percent_of_their_mean_size": 42.2}, "LC-ωPBE against HSE06": {"on_each_member's_sign": {"agree": 3, "disagree": 0}, "on_each_pair's_order": {"agree": 3, "disagree": 0}, "mean_difference": 0.133, "mean_absolute_difference_as_percent_of_the_mean_size": 18.9, "mean_absolute_difference_in_changes_between_members_as_percent_of_their_mean_size": 62.2}, "r²SCAN against HSE06": {"on_each_member's_sign": {"agree": 3, "disagree": 0}, "on_each_pair's_order": {"agree": 2, "disagree": 1}, "mean_difference": -0.207, "mean_absolute_difference_as_percent_of_the_mean_size": 23.5, "mean_absolute_difference_in_changes_between_members_as_percent_of_their_mean_size": 57.8}, "r²SCAN+rVV10 against HSE06": {"on_each_member's_sign": {"agree": 3, "disagree": 0}, "on_each_pair's_order": {"agree": 2, "disagree": 1}, "mean_difference": -0.383, "mean_absolute_difference_as_percent_of_the_mean_size": 43.6, "mean_absolute_difference_in_changes_between_members_as_percent_of_their_mean_size": 86.7}, "RPBE against HSE06": {"on_each_member's_sign": {"agree": 3, "disagree": 0}, "on_each_pair's_order": {"agree": 2, "disagree": 0, "too_close_to_tell": 1}, "mean_difference": 0.263, "mean_absolute_difference_as_percent_of_the_mean_size": 29.9, "mean_absolute_difference_in_changes_between_members_as_percent_of_their_mean_size": 28.9}}}, {"quantity": "the reaction energy between the separated reactants and products, in eV", "methods_and_checks": ["Plane-wave PAW DFT, with waves that fade out about a cutoff of 510 eV and end at 561, the one k-point (¼, ¼, ¼) and 0.01 eV of Gaussian smearing. A learned potential proposed each route, and r²SCAN and HSE06 each relaxed its ends and its elastic band, unless a member's note says otherwise. The other hybrids are single points on HSE06's path, and the other functionals on r²SCAN's. Each member has its own lowest route, so the partner atoms can differ, as well as what the series changes. A route has a start and an end. Each is this route's own local minimum, with the reactants or the products side by side, and their lowest form can lie well under it. A site alone was relaxed once from the clean stack's structure, with no search for lower forms. Against 10 measured activation energies of H₂'s reaction with dangling bonds and of the H's loss, with zero-point terms, HSE06 was 0.35 eV off on average (16% of their size). That missed our marks, but beat predicting no change between like cases. The others' mean misses were: HISS 0.36 eV (17%), r²SCAN 0.39 eV (18%). At the Si and Ge of a channel, its barriers counted from H₂ in the gas were on average 0.33 eV too low (21%), and its energies to free an H atom 0.48 eV too high (18%). Some of the measured barriers count from H₂ dissolved in the oxide, which could move that first error by 0.1 eV (6%) either way. Those are all in Si, SiGe, SiC or SiO₂, and no other material's, passivant's or step's energy was checked."], "members": [{"member": "HF", "note": "In HSE06 and r²SCAN the H that is given off ends bonded to O246, and not as a free atom. In HSE06 and r²SCAN the top still has the start's bonds unstretched. They change between other images, where a top of their own wasn't climbed, and could be higher. In r²SCAN another route's end, with the products placed otherwise, lies 0.24 eV under this one's, so the barrier from there is that much higher.", "HSE06": -0.42, "HISS": -0.55, "LC-ωPBE": -0.56, "r²SCAN": -0.56, "r²SCAN+rVV10": -0.65, "RPBE": -0.1}, {"member": "H₂", "note": "In HSE06 and r²SCAN the end reacted as it relaxed, so it was relaxed again with H266–H267 held apart, at about a learned potential's distance. It is no minimum, and energies that count from it depend on that distance. In HSE06 and r²SCAN the program warned that the band's barrier is doubtful. In HSE06 and r²SCAN no point of the path is higher than its end, which stands for the top.", "HSE06": 0.67, "HISS": 0.6, "LC-ωPBE": 0.57, "r²SCAN": 0.78, "r²SCAN+rVV10": 0.74, "RPBE": 0.91}], "agreement": {"margin": 0.05, "all methods": {"on_each_member's_sign": {"agree": 2, "disagree": 0}, "on_each_pair's_order": {"agree": 1, "disagree": 0}}, "HISS against HSE06": {"on_each_member's_sign": {"agree": 2, "disagree": 0}, "on_each_pair's_order": {"agree": 1, "disagree": 0}, "mean_difference": -0.1, "mean_absolute_difference_as_percent_of_the_mean_size": 18.3, "mean_absolute_difference_in_changes_between_members_as_percent_of_their_mean_size": 5.5}, "LC-ωPBE against HSE06": {"on_each_member's_sign": {"agree": 2, "disagree": 0}, "on_each_pair's_order": {"agree": 1, "disagree": 0}, "mean_difference": -0.12, "mean_absolute_difference_as_percent_of_the_mean_size": 22.0, "mean_absolute_difference_in_changes_between_members_as_percent_of_their_mean_size": 3.7}, "r²SCAN against HSE06": {"on_each_member's_sign": {"agree": 2, "disagree": 0}, "on_each_pair's_order": {"agree": 1, "disagree": 0}, "mean_difference": -0.015, "mean_absolute_difference_as_percent_of_the_mean_size": 22.9, "mean_absolute_difference_in_changes_between_members_as_percent_of_their_mean_size": 22.9}, "r²SCAN+rVV10 against HSE06": {"on_each_member's_sign": {"agree": 2, "disagree": 0}, "on_each_pair's_order": {"agree": 1, "disagree": 0}, "mean_difference": -0.08, "mean_absolute_difference_as_percent_of_the_mean_size": 27.5, "mean_absolute_difference_in_changes_between_members_as_percent_of_their_mean_size": 27.5}, "RPBE against HSE06": {"on_each_member's_sign": {"agree": 2, "disagree": 0}, "on_each_pair's_order": {"agree": 1, "disagree": 0}, "mean_difference": 0.28, "mean_absolute_difference_as_percent_of_the_mean_size": 51.4, "mean_absolute_difference_in_changes_between_members_as_percent_of_their_mean_size": 7.3}}}]}